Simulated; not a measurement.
{"formula": "Y3ZnGa3Ge2", "space_group": "P-62m", "property": "optical response and colour of a metal", "method": {"name": "r²SCAN", "program": "dft", "known_error": "In our tests on 21 metals, its reflectance near 633 nm missed the measured one by 4 percentage points in the median, but by 19 to 28 in copper, TiN and AuAl₂, and in an earlier test by 38 in VN."}, "notes": ["The spectrum is that of independent particles, without local fields or spin–orbit coupling. The free electrons' damping isn't calculated, but taken as 0.1 eV. The transitions between bands are smeared by 0.1 eV, and their lifetimes, which would smooth peaks and dips, are left out.", "A reflectance is a flat surface's at normal incidence, and the colour is that of its mirror reflection in daylight. They and ε are means over polarisations. The film is free-standing and has that mean ε, and the sunlight is AM1.5G. The sphere is far smaller than the wavelength, and a value for a range is a mean over photon energy. The dip is the lowest clear local minimum from 390 to 750 nm, and its place is only rough.", "The lowest plasmon is taken as the first energy at which ε₁ rises through zero with an ε₂ under 2, or under 5 if that zero is sharp. The strongest peak of energy loss can lie far higher. Over 8 eV ε₁ often grazes zero, so the plasmon can be many eV wide, and another zero could have counted. Its energy hasn't been tested against measurement."], "structure": {"cell": {"a": 7.097, "c": 4.122}, "sites": [["Y", "3f", 0.3979, 0, 0], ["Zn", "1a", 0, 0, 0], ["Ga", "3g", 0.7561, 0, 0.5], ["Ge", "2d", "1/3", "2/3", 0.5]], "relaxed_in": "r²SCAN", "starting_structure": "a calculated one from the Alexandria database"}, "values": {"unscreened_plasma_energy_of_free_electrons_eV": 2.9, "polarisation_of_plasmon_and_onset": "none, as they are those of the mean ε", "lowest_plasmon_eV": 14.68, "interband_onset_eV": null, "reflectance_percent": {"450 nm": 59, "550 nm": 55, "633 nm": 54, "650 nm": 54}, "permittivity_at_633_nm": {"ε1": 4.8, "ε2": 24}, "dip_in_reflectance": {"wavelength_nm": 610, "reflectance_percent": 53}, "interband_ε2": {"0.5 eV": 33, "0.75 eV": 24, "1 eV": 50, "1.25 eV": 43, "1.5 eV": 40, "2 eV": 24, "3 eV": 23, "5 eV": 6.2}, "colour_CIELAB": {"L*": 79, "a*": 0, "b*": -4, "C*": 4}, "sunlight_absorbed_by_an_opaque_piece_percent": 41, "daylight_through_a_10_nm_film_percent": 17, "width_of_hyperbolic_range_eV": 0.0, "absorption_of_a_small_sphere_in_water_um2_per_um3": {"400 to 700 nm": 10, "700 to 1350 nm": 3.5}, "mean_interband_ε2_from_800_to_2500_nm": 38}, "ground_state": {"method": "r²SCAN", "program": "dft", "energy_above_hull_meV_per_atom": 86, "magnetic_order": "none"}, "notes_on_the_results": {"notes": ["The mean ε₁ first rises through zero at 0.53 eV, but with an ε₂ of 35 that is too damped to count as a plasmon. The lowest zero that is sharp, or has little loss, is the plasmon at 14.68 eV.", "Up to 8 eV, the mean ε₂ of the transitions between bands has a local peak of 50 at 1.1 eV. It is already over 1 at 0.3 eV, the lowest energy that is looked at, so no onset is given. A clear window, in which it stays under 1 just above the plasmon, is looked for only where the plasmon lies under 5 eV.", "At 633 nm, depending on the polarisation, it reflects 55% across c and 50% along c, a contrast of 5 points.", "The absorption of a small sphere of it in water has no strong, clear peak between 0.5 and 5 eV, but rises to 75 μm² per μm³ by 5 eV. The sphere's plasmon needs ε₁ near −3.5 and a small ε₂.", "From 2.90 eV to 3.79 eV, ε₁ is negative for one polarisation and positive for another, and that is the widest of several such stretches. But to count as hyperbolic it has to be larger in size than ε₂ in both, and no such range is 0.05 eV wide. Within that stretch it comes nearest at 3.04 eV, where ε is −11 + 27i across c and 2.9 + 14i along c."]}, "run_times": {"this_property": ["r²SCAN single point with independent-particle optics (9 atoms, 396 k-points, 124 bands, k·p interpolation between the k-points): 2.0 min on 4 vCPUs (AMD EPYC)."]}}